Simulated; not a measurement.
{"material": "amorphous Ge₂₇Sb₁₀Se₃₄Te₂₉", "family": "selector and phase-change alloys", "design": {"base": "Se", "second": "Sb", "second_percent": 10, "third": "Te", "third_percent": 29, "fourth": "Ge", "fourth_percent": 27}, "nominal_atomic_percent": {"Ge": 27.0, "Sb": 10.0, "Se": 34.0, "Te": 29.0}, "method": "One cell of this glass, which learned potentials quenched from the melt and DFT then relaxed. One cell's values scatter about the glass's. The melts were cooled under a load, which was chosen to bring six trial glasses near their measured densities. So fast a quench leaves more disorder than a real glass has, and the composition may really crystallise or unmix. VASP then calculated the cells in r²SCAN+rVV10 at one k-point, without spin. A cell counts as relaxed if no force is over 0.15 eV/Å. A learned potential proposes how the ions follow a strain or a field, and directions in which it slides are pinned. That can leave one cell's modulus a fifth too high. The moduli are Voigt's averages, an upper bound. Neighbours are counted within 0.4 Å of the sum of their covalent radii but not across four-membered rings, and their means are over the atoms. The mean bond length averages each kind of bond's median. The formation energy is from the elements' crystals and molecules, whose runs had their own cutoff and k-meshes, with no correction. The electrons' responses are plain r²SCAN's. The spectrum is of independent electrons on a finer mesh, with the empty bands raised by HSE06's shift. Tauc's line is fitted where α is 100,000 to 400,000 per cm. The index is at 1550 nm, from that spectrum alone. The index leaves out the defects' absorption, below the Tauc gap or under 0.25 eV in r²SCAN. A nearly gapless cell's index can be a fifth from the others'.", "check_against_measurements": {"summary": "Against measurements on chalcogenide films and glasses, this method's mean error, and its root-mean-square error in a change, were: density 3% low and 4% (32 cases, and 1 with no value); Young's modulus 14% low and 20% (32 cases); index 7% high and 11% (18 cases); dielectric constant κ 4% high and 24% (8 cases, and 2 with no value); Tauc gap 22% low and 29% (27 cases). Over amorphous materials of all sorts, they were 1% high and 2% for 50 bond lengths, and 1% high and 13% for 53 coordination numbers. Between like materials the Tauc gap did no better than predicting no change. There were too few cases to judge dielectric constant κ. No formation energy or thermal conductivity was compared.", "properties": {"density": {"bar": "met", "least_change_taken_as_resolved": "10%"}, "Young's modulus": {"bar": "missed, with an error in a change of 20%, against a bar of 13% and 44% for predicting no change", "least_change_taken_as_resolved": "22%"}, "refractive index": {"bar": "missed, with an error in a change of 11%, against a bar of 3.5% and 22% for predicting no change", "least_change_taken_as_resolved": "13%"}, "mean bond length": {"bar": "missed, with an error in a change of 2.7% among films, against a bar of 2% and 22% for predicting no change", "least_change_taken_as_resolved": "4%"}, "mean coordination number": {"bar": "missed, with an error in a change of 13% (15% among films), against a bar of 10% and 69% for predicting no change", "least_change_taken_as_resolved": "17%"}}, "failed": {"Tauc gap, between like materials": "an error in a change of 29%, against a bar of 9% and 24% for predicting no change"}}, "atoms_in_the_cell": {"Ge": 27, "Sb": 10, "Se": 34, "Te": 29}, "density_g_per_cm3": 4.93, "youngs_modulus_gpa": 18.329, "mean_coordination": 2.68, "mean_bond_length_angstrom": 2.572, "formation_energy_ev_per_atom": -0.085, "static_dielectric_constant": 17.687, "refractive_index": 3.353, "tauc_gap_ev": 0.93, "bulk_modulus_gpa": 15.015, "shear_modulus_gpa": 7.068, "electronic_dielectric_constant": 9.954, "hse06_gap_between_levels_at_gamma_ev": 0.996, "failures": [], "structure_from_the_learned_potential": {"cubic_cell_side_angstrom": 14.624, "positions_angstrom": {"Ge": [[11.526, 13.803, 11.214], [0.654, 4.49, 11.961], [2.251, 13.043, 4.479], [1.468, 14.0, 7.377], [4.573, 3.512, 4.113], [2.835, 13.499, 10.445], [11.928, 5.217, 6.281], [6.326, 10.105, 4.585], [2.887, 9.092, 5.068], [9.799, 5.673, 12.178], [7.244, 4.902, 1.952], [3.91, 6.551, 11.056], [2.631, 4.242, 1.162], [0.616, 8.186, 2.257], [10.473, 13.713, 0.858], [1.541, 1.693, 8.233], [9.8, 11.661, 4.085], [12.508, 2.442, 7.467], [9.847, 9.624, 11.523], [12.675, 6.989, 13.814], [7.036, 12.723, 10.699], [2.943, 6.547, 4.74], [14.022, 8.114, 5.683], [1.195, 8.648, 12.61], [8.174, 6.651, 13.741], [9.342, 0.846, 6.122], [13.562, 14.499, 14.287]], "Sb": [[10.876, 4.719, 2.324], [12.804, 11.055, 13.265], [0.741, 0.909, 2.434], [5.514, 14.346, 13.917], [5.056, 1.2, 7.103], [7.195, 7.788, 10.115], [3.922, 10.468, 11.488], [8.238, 3.348, 5.479], [6.861, 11.885, 1.666], [9.036, 1.817, 12.687]], "Se": [[13.792, 13.77, 12.021], [0.447, 6.42, 4.402], [10.664, 1.296, 10.711], [11.283, 8.892, 14.026], [4.873, 9.471, 6.346], [5.832, 5.216, 11.262], [1.468, 9.737, 10.576], [0.913, 12.697, 9.246], [10.779, 4.011, 7.985], [0.913, 3.475, 2.618], [0.46, 9.912, 14.447], [3.503, 13.059, 6.499], [7.495, 14.585, 0.959], [14.052, 2.215, 9.259], [6.211, 1.675, 4.714], [4.571, 8.306, 9.551], [2.072, 5.379, 10.123], [2.649, 12.675, 12.598], [9.396, 11.074, 1.795], [8.738, 3.033, 2.567], [10.393, 5.934, 4.618], [13.491, 3.57, 5.606], [14.192, 6.978, 11.952], [7.525, 8.751, 13.032], [2.613, 4.238, 13.43], [0.137, 13.754, 5.44], [12.751, 7.121, 7.421], [11.588, 0.336, 6.957], [12.949, 12.631, 1.039], [4.73, 12.289, 9.492], [11.647, 4.863, 13.396], [3.131, 0.12, 3.061], [8.781, 3.874, 11.078], [1.169, 0.587, 14.545]], "Te": [[2.506, 10.854, 3.14], [6.12, 12.655, 4.274], [3.104, 1.471, 10.301], [8.121, 10.429, 9.426], [10.395, 7.231, 10.265], [11.732, 12.454, 9.006], [6.02, 8.983, 2.295], [6.313, 11.728, 13.132], [6.314, 5.633, 4.253], [3.544, 7.828, 13.336], [13.743, 6.153, 1.329], [7.692, 6.803, 7.429], [6.478, 1.085, 11.63], [9.989, 12.565, 12.882], [12.324, 11.547, 4.667], [12.59, 9.013, 3.659], [9.14, 6.923, 1.61], [1.037, 9.686, 6.854], [8.721, 9.885, 5.617], [3.217, 6.68, 2.022], [9.54, 14.247, 3.817], [11.788, 1.563, 0.291], [7.701, 14.401, 7.82], [6.824, 3.114, 8.19], [5.323, 5.402, 7.55], [2.712, 3.145, 6.459], [6.244, 4.93, 14.066], [12.43, 10.124, 10.252], [4.718, 2.728, 1.513]]}}, "structure_relaxed_by_dft": {"cubic_cell_side_angstrom": 14.769, "positions_angstrom": {"Ge": [[11.478, 13.923, 11.463], [0.591, 4.554, 12.369], [2.339, 13.282, 4.377], [1.589, 14.287, 7.314], [4.813, 3.559, 4.095], [2.791, 13.73, 10.449], [12.032, 5.202, 6.394], [6.421, 10.309, 4.515], [2.887, 9.3, 5.022], [9.882, 5.709, 12.421], [7.694, 5.154, 2.043], [3.641, 6.553, 11.009], [2.824, 4.268, 1.197], [0.719, 8.086, 2.431], [10.767, 13.801, 0.978], [1.587, 1.823, 8.216], [10.081, 11.839, 4.234], [12.564, 2.409, 7.608], [9.532, 9.374, 11.15], [12.906, 7.109, 14.094], [6.95, 12.934, 10.844], [3.091, 6.745, 4.808], [14.217, 8.06, 5.789], [1.123, 8.826, 12.743], [8.457, 6.926, 13.995], [9.412, 0.697, 6.382], [13.687, 0.004, 14.262]], "Sb": [[11.152, 4.719, 2.539], [13.096, 11.133, 13.6], [0.758, 0.953, 2.282], [5.505, 14.431, 14.186], [5.385, 1.087, 7.262], [6.696, 7.586, 10.118], [3.794, 10.655, 11.462], [8.421, 3.25, 5.796], [7.294, 11.833, 1.478], [8.963, 1.781, 13.007]], "Se": [[13.812, 14.036, 12.011], [0.607, 6.383, 4.519], [10.469, 1.208, 10.941], [11.601, 9.056, 14.431], [4.895, 9.773, 6.264], [5.579, 5.266, 11.167], [1.193, 9.978, 10.733], [0.968, 12.897, 9.126], [10.851, 4.02, 8.129], [1.147, 3.466, 2.693], [0.591, 9.971, 14.718], [3.627, 13.337, 6.383], [7.598, 14.676, 0.905], [14.228, 2.274, 9.284], [6.397, 1.683, 4.839], [4.219, 8.257, 9.416], [1.801, 5.267, 10.296], [2.632, 12.873, 12.606], [9.858, 11.134, 1.962], [9.006, 3.155, 2.384], [10.55, 6.035, 4.76], [13.378, 3.399, 5.584], [14.303, 7.103, 12.152], [8.215, 9.157, 13.217], [2.736, 4.341, 13.598], [0.257, 14.062, 5.352], [13.063, 6.983, 7.574], [11.608, 0.27, 7.388], [13.287, 12.861, 0.988], [4.707, 12.543, 9.503], [11.812, 5.007, 13.58], [3.147, 0.078, 2.777], [8.701, 3.912, 11.47], [1.097, 0.881, 14.493]], "Te": [[2.382, 11.034, 3.104], [6.225, 12.808, 3.881], [3.04, 1.552, 10.366], [7.862, 10.499, 9.531], [10.161, 7.003, 10.227], [11.553, 12.494, 9.286], [6.275, 9.038, 2.264], [6.138, 11.777, 13.233], [6.573, 5.639, 4.283], [3.488, 7.926, 13.29], [14.099, 6.081, 1.313], [7.4, 6.916, 7.483], [6.426, 1.081, 11.886], [10.231, 12.547, 13.26], [12.634, 11.574, 4.716], [12.738, 8.984, 3.801], [9.545, 7.058, 1.709], [1.07, 9.71, 6.901], [8.762, 10.14, 5.707], [3.358, 6.736, 2.08], [9.897, 14.453, 3.985], [11.847, 1.584, 0.266], [7.662, 14.092, 7.736], [6.853, 3.391, 8.273], [4.987, 5.265, 7.208], [2.826, 3.169, 6.391], [6.472, 5.228, 14.534], [12.013, 10.146, 10.616], [4.996, 2.827, 1.442]]}}, "run_times": ["melt and quench on a learned NEP in LAMMPS, and an anneal on PET-MAD-S 1.6, 6 runs (100 atoms): 976 to 2,104 s each on 4 vCPUs (AMD EPYC).", "r²SCAN+rVV10 relaxation in VASP, 6 runs (100 atoms): 520 to 6,633 s each on 16 vCPUs (AMD EPYC, Intel Xeon).", "r²SCAN response to a field in VASP, 4 runs (100 atoms): 1,460 to 2,793 s each on 16 vCPUs (AMD EPYC, Intel Xeon).", "r²SCAN+rVV10 force constants in VASP, 4 runs (100 atoms): 521 to 810 s each on 16 vCPUs (AMD EPYC, Intel Xeon).", "r²SCAN+rVV10 elastic constants in VASP, 6 runs (100 atoms): 767 to 2,560 s each on 16 vCPUs (AMD EPYC, Intel Xeon).", "HSE06 levels in VASP, 4 runs (100 atoms): 166 to 242 s each on 16 vCPUs (AMD EPYC).", "r²SCAN optical spectrum in VASP, 4 runs (100 atoms): 606 to 1,110 s each on 16 vCPUs (AMD EPYC)."]}